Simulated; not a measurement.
{"formula": "Li2Sr4Cd3P6", "space_group": "Cmcm", "property": "refractive index and optical absorption", "method": {"name": "r²SCAN by independent particles, moved to HSE06's gap, without excitons, local fields, phonons or spin–orbit coupling", "program": "dft", "known_error": "In our tests on 54 crystals with direct gaps over 1.2 eV, it missed the refractive index measured below the gap by 3% on average, while Abbe numbers were about a quarter too high, and absorption near the edge was often only half the measured."}, "notes": ["Local fields, which are strong in a molecule or a molecular ion, would lower the index most along its bonds, and can halve the birefringence.", "The onsets share the error of HSE06's gap. In our tests on 150 semiconductors to which it gave 1 to 4 eV, HSE06 missed the measured gap by 0.3 eV on average, and was up to about 1 eV too narrow in ionic ones.", "Coordinates of k are in the reciprocal axes of the conventional cell."], "caution": "Some of these results are doubtful; see the notes after them.", "structure": {"cell": {"a": 4.37, "b": 19.444, "c": 16.052}, "sites": [["Li", "4c", 0, 0.0609, 0.25], ["Li", "4c", 0, 0.3495, 0.25], ["Sr", "8f", 0, 0.3285, 0.569], ["Sr", "8f", 0, 0.485, 0.1223], ["Cd", "4c", 0, 0.2014, 0.25], ["Cd", "8f", 0, 0.1495, 0.6193], ["P", "4c", 0, 0.6175, 0.25], ["P", "4c", 0, 0.9323, 0.25], ["P", "8f", 0, 0.0571, 0.0156], ["P", "8f", 0, 0.2776, 0.1136]], "relaxed_in": "r²SCAN", "starting_structure": "a guess, made by putting other elements into another crystal's structure, and relaxing or resizing it with learned potentials"}, "values": {"refractive_index_at_long_wavelengths": 2.92, "electronic_permittivity": 8.55, "refractive_index_at_589_nm": 3.48, "refractive_index_at_589_nm_by_polarisation": {"along a": 3.35, "along b": 3.8, "along c": 3.26}, "birefringence_at_long_wavelengths": 0.162, "birefringence_at_589_nm": 0.54, "abbe_number": null, "onset_of_direct_absorption_at_1_per_μm_eV": 1.7, "onset_above_band_gap_eV": 0.37, "onset_of_direct_absorption_at_10_per_μm_eV": 2.39, "direct_absorption_at_589_nm_per_μm": 6.1, "efficiency_of_an_ideal_solar_cell_0.5_μm_thick_by_direct_absorption_percent": 22.0}, "ground_state": {"method": "r²SCAN", "program": "dft", "energy_above_hull_meV_per_atom": 0, "magnetic_order": "none"}, "notes_on_the_results": {"notes": ["Every transition is moved up by 0.38 eV, which makes the least direct gap 1.39 eV, as in HSE06. The band gap in HSE06 is 1.33 eV, and without phonons nothing is absorbed between the two.", "The transition across r²SCAN's least direct gap, at a point near k = (0, 1, 0.25), is forbidden or nearly so: its Kane energy 2|p|²/m is under 0.01 eV. The first transition at that point whose mean Kane energy is 1 eV or more lies 1.00 eV higher.", "Direct absorption that is under 1 per μm, but can still matter in a thick piece, begins at the least direct gap of 1.39 eV.", "Some polarisation reaches 1 per μm at 1.67 eV, and at 1.93 eV all of them do, a spread of 0.26 eV. By axis, it is first reached at 1.93 eV along a, 1.74 eV along b and 1.67 eV along c.", "Up to 8 eV, the mean ε₂, smoothed by 0.1 eV, has a peak of 14 at 4.3 eV.", "Light of 589 nm lies above the direct gap, so the index there is the real part of a complex one, which we haven't tested and which can change fast with the wavelength. The mean index rises by 0.2747 from 656 to 486 nm, for an Abbe number of 9.0, which doesn't count, since the crystal absorbs at or near those wavelengths.", "Sunlight (AM1.5G) offers 35.2 mA/cm² above the band gap of 1.33 eV, of which a film 500 nm thick on a mirror, with no reflection at its front, absorbs 23.3 by direct transitions. With only the radiative loss of a perfect absorber with that gap, a film's efficiency would be 22.0%.", "The remaining notes are on the crystal's structure and ground state.", "At its size, the gap in r²SCAN is typically 20 to 40% too narrow, by our tests, and can be under half the real one."]}, "run_times": {"this_property": ["HSE06 single point with band energies (30 atoms, 20 k-points, bands at 6 k-points): 54 s on 32 vCPUs (Intel Xeon).", "r²SCAN single point with independent-particle optics (30 atoms, 81 k-points, 303 bands, k·p interpolation between the k-points): 2.5 min on 16 vCPUs (Intel Xeon).", "r²SCAN single point with independent-particle optics (30 atoms, 81 k-points, 1 k-point for the optics, 84 empty bands): 45 s on 16 vCPUs (Intel Xeon).", "Together these used 81 vCPU-minutes."]}}